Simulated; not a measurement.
{"formula": "C18H28Br2O2", "space_group": "P-1", "property": "Bader charges", "method": {"name": "r²SCAN+rVV10, with Bader's analysis of the density", "program": "our DFT code", "known_error": "In our tests on over 100 crystals, our DFT code's and VASP's mean charges of an element differed by 0.01 e in the median, and by about 0.3 e at most, in perchlorates, where our DFT code's match a calculation with all the electrons."}, "notes": ["Sites are numbered by element in the order of the structure's list, and are given only where an element's atoms differ by 0.05 e or more.", "A Bader charge is not an oxidation state: in a salt it's usually smaller, and in an alloy it also counts how the atoms share the space.", "Our own script averages the atoms' charges, and gives any maximum of the density on a bond between two like atoms of a non-metal or metalloid to those atoms.", "The remaining notes are on the crystal's structure and ground state.", "In a crystal of molecules, the gap in r²SCAN+rVV10 was typically 35 to 45% narrower than by G₀W₀ in our tests."], "values": {"mean_charges_e": {"C": 0.12, "H": 0.01, "O": -1.16, "Br": -0.06}, "charges_of_unlike_sites_e": {"C1": -0.09, "C2": 0.02, "C3": 0.03, "C4": 0.02, "C5": 0.61, "C6": 0.03, "C7": 0.03, "C8": 0.45, "C9": -0.01, "H1": 0.0, "H2": 0.0, "H3": 0.0, "H4": -0.01, "H5": 0.02, "H6": -0.01, "H7": 0.08, "H8": 0.01, "H9": -0.03, "H10": 0.04, "H11": 0.0, "H12": 0.0, "H13": 0.0, "H14": 0.02}, "mean_basin_volumes_Å3": {"C": 8.7, "H": 7.0, "O": 14.3, "Br": 32.2}}, "structure": {"cell": {"a": 6.729, "b": 7.939, "c": 9.62, "alpha": 109.57, "beta": 107.35, "gamma": 95.96}, "sites": [["C", "2i", 0.0267, 0.0001, 0.3647], ["C", "2i", 0.0791, 0.5212, 0.2341], ["C", "2i", 0.1034, 0.566, 0.7314], ["C", "2i", 0.1638, 0.097, 0.6451], ["C", "2i", 0.194, 0.099, 0.5082], ["C", "2i", 0.2746, 0.6248, 0.3831], ["C", "2i", 0.3013, 0.6692, 0.8783], ["C", "2i", 0.4515, 0.7173, 0.3488], ["C", "2i", 0.4717, 0.7751, 0.8456], ["H", "2i", 0.0249, 0.6144, 0.176], ["H", "2i", 0.0488, 0.6605, 0.6752], ["H", "2i", 0.1227, 0.4136, 0.1496], ["H", "2i", 0.1452, 0.4598, 0.6446], ["H", "2i", 0.2309, 0.7284, 0.4701], ["H", "2i", 0.255, 0.7642, 0.9693], ["H", "2i", 0.2872, 0.1716, 0.7597], ["H", "2i", 0.3335, 0.5293, 0.4368], ["H", "2i", 0.3662, 0.5716, 0.9277], ["H", "2i", 0.4001, 0.818, 0.2991], ["H", "2i", 0.3853, 0.1545, 0.0491], ["H", "2i", 0.4113, 0.8787, 0.8039], ["H", "2i", 0.4792, 0.3145, 0.2462], ["H", "2i", 0.5027, 0.6159, 0.2652], ["O", "2i", 0.3721, 0.1902, 0.5048], ["Br", "2i", 0.0659, -0.0039, 0.1772]], "relaxed_in": "r²SCAN+rVV10", "starting_structure": "a measured one from the Crystallography Open Database"}, "ground_state": {"method": "r²SCAN+rVV10", "program": "our DFT code", "energy_above_hull_meV_per_atom": 129, "magnetic_order": "none"}, "run_times": {"this_property": ["Our DFT code, r²SCAN+rVV10 single point with Bader charges (50 atoms, 112 k-points): 30 s on 16 vCPUs (AMD EPYC)."]}}